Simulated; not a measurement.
{"material": "amorphous Si₆₀C₄₀ at 2.468 g/cm³", "nominal_atomic_percent": {"C": 40.0, "Si": 60.0}, "how_its_cells_were_made": "Learned potentials (NEPs) cooled 6 melts of about 100 atoms (starting temperature 3200 to 3700 K) at 7.2 to 130 K/ps, at the stated density. Of several coolings of each, the amorphous one of lowest energy was annealed by the learned potential PET-MAD. The amorphous ones were 6 from the NEP fitted to PBEsol. VASP, in r²SCAN+rVV10 without spin, then relaxed each glass's atoms at 0 K. Springs hindered gas molecules from forming while it was hot. The density is an input. So fast a quench leaves far more dangling bonds than a real film has, and the composition may really crystallise or unmix.", "cell": "Number 4 of 5. One cell's values scatter about the glass's.", "atoms_in_the_cell": {"C": 40, "Si": 60}, "structure": {"method": "A learned potential's quench, last relaxed in r²SCAN+rVV10 by our DFT code.", "cubic_cell_side_angstrom": 11.337, "positions_angstrom": {"C": [[2.66, 7.59, 1.46], [2.84, 10.43, 0.02], [1.62, 5.44, 3.44], [6.81, 6.49, 5.02], [10.87, 2.86, 3.14], [9.79, 5.59, 4.12], [4.83, 7.93, 6.8], [2.45, 4.83, 0.14], [1.23, 7.45, 10.12], [0.41, 3.77, 5.79], [0.62, 9.91, 5.78], [2.2, 10.51, 3.04], [9.64, 0.6, 10.43], [10.11, 8.66, 0.08], [6.86, 6.8, 8.53], [5.58, 6.34, 0.32], [9.26, 8.25, 5.32], [10.41, 11.19, 3.89], [4.39, 10.85, 7.21], [0.53, 6.78, 5.97], [9.55, 5.51, 7.23], [11.06, 3.16, 0.08], [2.79, 8.04, 4.53], [2.03, 1.92, 1.5], [1.27, 4.67, 8.47], [2.43, 8.29, 7.59], [8.56, 4.5, 1.2], [1.51, 1.88, 9.91], [0.07, 0.03, 1.07], [3.16, 5.4, 6.13], [8.41, 7.44, 2.19], [11.05, 5.8, 1.4], [0.07, 8.2, 3.23], [9.86, 5.66, 9.88], [4.33, 8.62, 9.91], [3.95, 5.93, 9.04], [6.19, 4.93, 2.92], [10.21, 2.75, 8.3], [10.47, 8.27, 8.29], [0.74, 10.42, 9.21]], "Si": [[9.83, 4.5, 5.67], [10.67, 4.61, 8.5], [1.67, 3.07, 0.04], [1.64, 5.87, 1.56], [8.18, 2.81, 5.55], [8.34, 2.22, 7.98], [9.42, 9.87, 7.9], [0.08, 11.01, 7.34], [8.25, 5.63, 8.74], [4.72, 9.77, 0.02], [10.11, 4.79, 0.14], [0.07, 1.97, 1.54], [4.32, 8.76, 5.23], [1.97, 8.65, 2.95], [10.57, 9.37, 4.57], [9.86, 11.02, 2.1], [9.96, 4.54, 2.6], [0.99, 8.63, 8.69], [4.43, 3.97, 6.27], [4.41, 4.72, 0.17], [8.53, 9.11, 1.1], [4.05, 9.18, 8.04], [10.23, 7.2, 6.78], [4.57, 4.1, 9.1], [10.58, 7.43, 10.03], [8.32, 0.05, 9.22], [7.93, 9.2, 6.26], [5.37, 6.99, 9.79], [6.56, 7.38, 6.78], [2.55, 8.46, 11.07], [3.29, 0.38, 4.1], [5.33, 6.47, 3.61], [5.12, 10.9, 5.47], [5.32, 3.54, 1.94], [10.37, 7.53, 1.72], [3.58, 6.72, 7.4], [2.2, 0.09, 9.81], [1.91, 11.33, 1.41], [8.48, 7.0, 4.12], [2.41, 2.93, 8.61], [1.03, 11.14, 4.41], [6.51, 4.57, 4.8], [3.11, 2.44, 2.97], [3.48, 0.79, 8.0], [7.44, 3.1, 0.56], [10.88, 2.02, 9.94], [7.28, 5.88, 1.56], [4.65, 7.65, 1.47], [8.47, 0.98, 0.61], [0.16, 6.49, 4.15], [2.16, 5.79, 9.78], [10.82, 10.51, 10.82], [1.61, 8.34, 5.97], [1.14, 3.64, 4.01], [1.37, 5.15, 6.64], [3.11, 6.16, 4.42], [10.04, 1.64, 4.52], [7.02, 3.65, 9.43], [6.99, 10.6, 11.18], [11.15, 2.1, 6.67]]}}, "density": {"method": "It's an input.", "g_per_cm3": 2.47}, "pressure": {"method": "The static pressure at that density, in r²SCAN+rVV10 by our DFT code.", "known_error": "It was within 1.5 GPa of VASP's in 19 films. It depends on the quench, and isn't a prediction of a deposited film's stress.", "gpa": -8.0}, "thermal_conductivity": {"method": "Calculated by the harmonic theory of Allen and Feldman, in r²SCAN+rVV10 without spin, by our plane-wave PAW DFT code. That relaxed the cell's atoms again at its volume, to 0.003 eV/Å, and found its force constants by perturbation theory, at 500 eV and the k-point (¼, ¼, ¼). They were interpolated to 4×4×4 wavevectors, with the long-ranged forces of the Born charges. A mode's diffusivity sums its couplings to the others by the heat flux, and we gave that sum's delta function a Gaussian's standard deviation of 1.5 meV, which is four spacings of the lower half of the modes. The modes have Bose–Einstein statistics, and the structure is frozen at every temperature. Anharmonicity, the long free paths of sound waves, any electrons' heat and a film's interfaces are left out.", "known_error": "It failed its check, and can read far too low. For 17 films of silicon nitride, silicon and carbon at room temperature, it gave a median 0.7 of the measured value, and 0.4 to 1.0 for eight in ten. It told them apart no better than one constant does. Hydrogenated silicon came out at a third of the measured value, and a bulk diamond-like carbon at under a tenth. Three carbon films read 0.8 to 1.5 at room temperature, and 0.4 to 0.9 at 100 K.", "cautions": ["Some of these results are doubtful; see the notes after them."], "at_300_k_w_per_m_k": 0.914, "along_x_y_and_z_at_300_k_w_per_m_k": [0.773, 0.87, 1.1], "by_temperature_w_per_m_k": {"100 K": 0.404, "150 K": 0.615, "200 K": 0.757, "250 K": 0.851, "300 K": 0.914, "400 K": 0.99, "500 K": 1.03, "600 K": 1.06}, "notes_on_the_results": {"cautions": ["In this cell, halving or doubling the Gaussian changes the value at 100 K by 19%."]}}, "dielectric_response": {"method": "Perturbation theory in r²SCAN+rVV10 by our DFT code, on a shifted 2×2×2 mesh, with the ions' part from the harmonic modes at Γ. One soft mode can dominate that part in a cell.", "known_error": "These weren't checked against measurements, and defect levels in a quenched cell's gap can inflate them. In 16 cells the electronic constant was a median 7% above that of a method in VASP, and the static one 11%.", "electronic_dielectric_constant": 12.2, "static_dielectric_constant": 16.5, "mean_born_charges_e": {"C": -2.88, "Si": 1.92}}, "notes_on_the_results": {"remarks": ["One melt gave no relaxation. The relaxation stalled.", "The cells that count have small voids, as 2% of their volume lies over 2.5 Å from any atom."]}, "run_times": ["r²SCAN+rVV10 relaxation, perturbation theory with a field and Allen–Feldman sums in our DFT code (100 atoms): 652 s on 16 vCPUs (AMD EPYC)."]}